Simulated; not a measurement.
{"formula": "MgGeN2", "space_group": "I-42d", "property": "point defect", "of": {"defect": "Mg on Ge's site"}, "method": {"name": "r²SCAN supercell at one k-point, searched from several starting structures in PBEsol, corrected for its size, and set against HSE06's band edges", "program": "VASP 6.6.1, with our DFT code for the band edges and the permittivity, and pydefect 0.10.1 for the correction", "known_error": "This sort of defect wasn't checked systematically, but donors' levels deeper than 0.1 eV were 0.4 eV from measured ones on average, and anion vacancies' 0.6 eV, and localised holes were up to 0.8 eV too deep; formation energies were 0.5 eV off for Schottky and Frenkel pairs, nearly all in halides, and a like calculation of neutral oxygen vacancies was 0.8 eV off."}, "notes": ["Charges from +4 to −2 were calculated, in a supercell of 80 atoms whose images lie 9.8 Å apart. There, at one mean-value k-point, away from Γ, VASP relaxed 28 defect structures with PBEsol, and then, with r²SCAN, the best at each charge that the defect held. A relaxation stops, often at its first step in the second functional, once it is predicted to gain under 4 meV more in the first or 8 meV in the second, and that gain is counted. One that runs out of steps may have up to 50 meV left. The size correction (after Kumagai and Oba) uses a static permittivity of 8.3 to 9.7 by axis.", "The remaining notes are on the crystal's structure and ground state.", "The gap in r²SCAN is typically 20 to 30% too narrow, by our tests."], "caution": "Some of these results are doubtful; see the notes after them.", "structure": {"cell": {"a": 4.681, "c": 8.559}, "sites": [["Mg", "4a", 0, 0, 0], ["Ge", "4b", 0, 0, 0.5], ["N", "8d", 0.2889, 0.25, 0.125]], "relaxed_in": "r²SCAN", "starting_structure": "a calculated one from the Alexandria database"}, "values": {"host_band_gap_eV": 3.96, "stable_charges": [0, -1, -2], "further_charges_may_be_stable": true, "transition_levels": [{"charges": "0/-1", "above_valence_band_eV": null, "below_conduction_band_eV": null}, {"charges": "-1/-2", "above_valence_band_eV": 1.83, "below_conduction_band_eV": 2.13, "kind": "hole localised at the defect"}], "formation_energy_with_fermi_level_at_valence_band_top_eV": {"0": null, "-1": 5.08, "-2": 6.91}, "formation_energy_with_fermi_level_in_mid_gap_eV": 2.95, "growth_for_these_energies": {"chemical_potentials_from_elements_at_0_K_eV": {"Mg": -0.89, "Ge": 0.0}, "in_equilibrium_with": ["elemental Ge", "solid Mg₃N₂ from the Materials Project"]}, "unpaired_electrons": {"-1": 1, "-2": 0}, "capture_of_a_carrier": {"charge_before": -1, "captures": "electron", "zero_phonon_line_eV": 2.13, "relaxation_energy_eV": 0.58, "mean_phonon_energy_meV": 67, "huang_rhys_factor": 8.7, "classical_barrier_to_nonradiative_capture_eV": 1.03, "emission_peak_if_radiative_eV": 1.55, "emission_width_at_300_K_eV": 0.5}}, "ground_state": {"method": "r²SCAN", "program": "our DFT code", "energy_above_hull_meV_per_atom": 27, "magnetic_order": "none"}, "notes_on_the_results": {"notes": ["Aligned by the mean electrostatic potential, HSE06's valence-band top lies 0.58 eV below r²SCAN's, and its conduction-band bottom 0.17 eV above r²SCAN's, whose gap is 3.21 eV with the supercell's settings. Unless it is said below, a deep level stays put while those edges move, so its depth changes by that edge's shift.", "The level (0/−1) isn't given: a further hole may well be held like the one before it, but this method can't show how deeply. At the level (−1/−2) the hole is localised on a single N (one with 1 Ge and 3 Mg neighbours). Its energy is taken from the orbital that it empties, in the distorted cell with that orbital filled, since r²SCAN would spread it out, and moves with the valence-band top from r²SCAN to HSE06. It isn't known whether the defect can turn positive.", "At a charge of −2, it has 4 N at 2.02 Å, where Ge had 4 N at 1.87 Å. At a charge of −1 the defect has the localised hole. 56% of its orbital is on one N, with 9% on another N nearby. The first N's bond to Ge, of 1.81 Å, lengthens by 0.05 Å, and its 3 bonds to Mg, of 2.01 Å, lengthen by between 0.05 and 0.13 Å.", "By these energies the crystal can't form from N₂ at 1000 K and 1 bar (−1.03 eV for N), so the growth that needs the least of that gas is taken, whether or not it is the best.", "At a charge of −1 the defect can capture an electron from the conduction-band bottom, which frees 2.13 eV. The atoms then move, by 1.2 amu^½ Å in mass-weighted distance, and give 0.58 eV to phonons, so the emission peaks at 1.55 eV. Of that relaxation, 0.19 eV is the correction for the cell's size, mostly for the ions' polarisation beyond it. The motion and its forces are only those within the cell. By the forces that set off that motion, the phonons' mean energy is 67 meV, and so the Huang–Rhys factor is 8.7. That makes the band 0.46 eV wide at half its height in the cold, and 0.50 eV at 300 K. The two states' parabolas cross 1.0 eV up, which is the classical barrier to capture without light. Any error in HSE06's gap passes into these energies. Stiff modes rule the phonons' mean energy, so the Huang–Rhys factor is a lower bound. In our tests in GaN, this method's emission peaks were 0.15 to 0.9 eV too low.", "These further numbers aren't settled. States at a charge of +3, +2 and 0 aren't counted, since this method can't put a further, loosely held hole on the same footing as the trapped first one. If they are counted, then by r²SCAN's own states, at +4, +3, +2, +1, 0, −1 and −2, without the trapped one, (0/−1) lies 0.01 eV inside the valence band, (+3/+2) lies 0.30 eV above the valence-band top and (+2/−1) lies 0.40 eV above the valence-band top. A carrier in a wide orbital is counted from its band edge there, and moves with it from r²SCAN to HSE06. The energy of so spread a hole depends on the cell. At its one k-point, the perfect crystal's highest filled level lies 0.16 eV below the valence-band top.", "These numbers aren't settled, and are only for information. With the Fermi level at the valence-band top, the formation energy came out at 4.96 eV or less at a charge of 0. A bound isn't a run's energy, but that of the next charge with a weakly bound carrier added.", "With the Fermi level less than 0.50 eV below the conduction-band bottom its energy is below zero, so it would form until it had pushed the Fermi level back.", "Only the nearest neighbours are listed, so longer bonds may be left out. HSE06 often makes so wide a gap too narrow, by a few tenths of an eV or, in the widest, by over 2 eV, so levels may lie further from one edge or both than is given, and one just inside the true gap may be missed. The edges' error also passes into the formation energies of charged states, and of those with a shallow or localised carrier.", "The remaining notes are on the crystal's structure and ground state.", "The crystal lies 27 meV per atom above another structure of this formula, one from the Materials Project in space group Pna2_1."]}, "run_times": {"this_property": ["Our DFT code, r²SCAN single point (8 atoms, 5×5×5 k-mesh): 5 s on 4 vCPUs (AMD EPYC).", "Our DFT code, HSE06 single point with band energies (8 atoms, 75 k-points, bands at 2 k-points): 18 s on 16 vCPUs (AMD EPYC).", "Our DFT code, r²SCAN single point with band energies (8 atoms, 6×6×6 k-mesh, bands at 4 k-points): 6 s on 4 vCPUs (AMD EPYC).", "Our DFT code, r²SCAN DFPT Γ-point phonons, permittivity and Born charges with their ground state (8 atoms, 5×5×5 k-mesh, further k-points of its own for the field's response): 35 s on 4 vCPUs (AMD EPYC).", "pydefect, finite-size charge corrections, 34 runs: 2 to 5 s each on 4 vCPUs, summing to 82 s.", "Its runs, timed or not, include those on the perfect crystal, and any on an element, but not those behind its hull of competing phases."]}}